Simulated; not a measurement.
{"formula": "ScSnMoO6", "space_group": "P4_2nm", "property": "band gap", "method": {"name": "HSE06, without phonons or spin–orbit coupling", "program": "dft", "known_error": "In our one test on a magnet of a 4d or 5d metal HSE06's gap was about 2 eV wider than the measured one, and in 44 magnetic insulators of 3d metals it missed by 0.7 eV on average."}, "notes": ["Spin–orbit coupling, which is left out, may change this gap.", "An atomic sphere holds only a third to three quarters of a 4d or 5d ion's spin.", "The remaining notes are on the crystal's structure and ground state.", "The gap in r²SCAN+U may be too narrow, but a U on Mo or W can also open a gap in a crystal that is really a metal.", "r²SCAN+U can choose the wrong magnetic order, or give one to a crystal that really has none.", "A U can give moments to a compound with one d electron that really has none, as it does the metal SrVO₃, and VO₂, whose ions really pair."], "caution": "Some of these results are doubtful; see the notes after them.", "values": {"band_gap_eV": 2.32, "gap_type": "indirect, but nearly direct", "valence_top_at": "R", "conduction_bottom_at": "M", "least_direct_gap_eV": 2.35, "least_direct_gap_at": "R", "band_gap_with_spin_orbit_eV": null, "sizes_of_the_largest_moments_within_atomic_spheres_μB": {"Mo": 0.53}}, "structure": {"cell": {"a": 4.71, "c": 9.556}, "sites": [["Sc", "2a", 0, 0, 0], ["Sn", "2a", 0, 0, 0.3368], ["Mo", "2a", 0, 0, 0.6691], ["O", "4c", 0.1894, 0.1894, 0.5093], ["O", "4c", 0.1943, 0.1943, 0.8312], ["O", "4c", 0.2106, 0.2106, 0.1744]], "relaxed_in": "r²SCAN+U (U = 2.7 eV on Mo)", "starting_structure": "a calculated one from the Alexandria database"}, "ground_state": {"method": "r²SCAN+U", "program": "dft", "energy_above_hull_meV_per_atom": 28, "band_gap_eV": 2.0, "band_gap_with_spin_orbit_eV": 1.97, "magnetic_order": "antiferromagnetic"}, "notes_on_the_results": {"notes": ["HSE06 can hold up moments and open a false gap in a compound of a 4d or 5d metal that is really a metal, as many ruthenates and molybdates are.", "HSE06 with spin–orbit coupling isn't set up here for magnets. The change that the coupling makes in r²SCAN+U would leave a gap of 2.29 eV, but what it does to this partly filled shell there needn't hold in HSE06."]}, "run_times": {"this_property": ["HSE06 single point with band energies, 2 runs (18 atoms, 75 k-points, bands at 2 k-points, spin-polarised): 3.7 to 5.3 min each on 16 vCPUs (Intel Xeon).", "PBEsol+U single point, 2 runs (18 atoms, 18 k-points, spin-polarised): 17 to 21 s each on 4 vCPUs (Intel Xeon).", "PBEsol+U search for the lowest filling of the orbitals (18 atoms, 18 k-points, spin-polarised, light settings): 96 s on 4 vCPUs (Intel Xeon).", "Together these used 2.5 vCPU-hours."]}}